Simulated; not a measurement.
{"formula": "Bi3Ru3O11", "space_group": "Pn-3", "property": "Mössbauer parameters", "of": {"nucleus": "99Ru"}, "method": {"name": "r²SCAN", "program": "dft", "known_error": "In our tests its isomer shifts missed 11 measured ones by 0.06 mm/s on average, of a range of 1.9."}, "notes": ["The parameters are for atoms at rest. Velocities are for the γ ray of 89.4 keV. The coupling is eQVzz, for the excited level's tabulated quadrupole moment Q of +231 mb (Stone, IAEA, INDC(NDS)-0833, 2021).", "The hyperfine field rests on the calculated magnetic order, leaves out its orbital and dipolar parts, which can be as large, and isn't given as a value. In our tests on two oxides, with parallel spins, it was 0.9 and 2.9 times the measured one.", "The isomer shift is against Ru metal, from the density at the nucleus by a straight line that is fitted to the measured shifts of 11 sites. Four of those are complex ions, which we calculated in salts of our own choice. We haven't compared this nucleus's calculated couplings with measured ones.", "Spin–orbit coupling is left out, which can move the gradients at and beside Bi. In our tests it moved some heavy elements' by next to nothing, and Bi's in Bi₂Se₃ by over half.", "The gradients are those of the magnetic state, whose order, uneven filling of the orbitals or slight distortion can give a site a gradient or an asymmetry that the structure's symmetry forbids.", "The gradient at Ru depends on how its open d shell is filled, which spin–orbit coupling, left out here, can change. In our tests on four salts of Fe with nearly degenerate d orbitals, the splittings were mostly 1.6 to 3 times too large.", "Where the asymmetry is near 1, the signs and Vzz's axis say little.", "A range runs over a site's atoms, which the magnetic state makes differ.", "The remaining notes are on the crystal's structure and ground state.", "Without a U, r²SCAN can turn an insulating oxide or halide with moments into a metal.", "The magnetic orders were compared without spin–orbit coupling, which is strong on Ru, and can change which is lowest.", "r²SCAN can give a metal moments that are too large, or that the real one lacks, and can choose the wrong order."], "caution": "The crystal's structure or ground state is in some doubt; see the notes after the results.", "structure": {"origin_choice": 2, "cell": {"a": 9.312}, "sites": [["Bi", "4b", 0, 0, 0], ["Bi", "8e", 0.3837, 0.3837, 0.3837], ["Ru", "12g", 0.113, 0.75, 0.25], ["O", "8e", 0.1475, 0.1475, 0.1475], ["O", "12f", 0.59, 0.25, 0.25], ["O", "24h", 0.0364, 0.1002, 0.7561]], "relaxed_in": "r²SCAN", "starting_structure": "a measured one from the Crystallography Open Database"}, "values": {"sites": {"Ru": {"isomer_shift_mm_per_s": {"from": -0.18, "to": -0.13}, "quadrupole_coupling_mm_per_s": {"from": 0.46, "to": 0.92}, "Vzz_1e21_V_per_m2": {"from": 5.9, "to": 11.9}, "asymmetry": {"from": 0.46, "to": 0.85}, "contact_hyperfine_field_T": null}}}, "ground_state": {"method": "r²SCAN", "program": "dft", "energy_above_hull_meV_per_atom": 0, "magnetic_order": "ferrimagnetic", "kind_of_order_is_decided_in_this_method": false}, "notes_on_the_results": {"notes": ["At Ru the calculation gives a contact hyperfine field of −20.0 to +14.0 T, counted as positive along the crystal's net spin moment.", "By Löwdin's projections, Ru's d orbitals hold 6.25 electrons, and dxy + dx²−y² − (dxz + dyz)/2 − dz² is +0.39, with z along the axis of Vzz. These counts move charge from anions to cations, so they compare only between sites with like neighbours, and to about 0.03 electron. A positive imbalance makes Vzz more positive, but uneven p orbitals, which aren't counted, often outweigh it.", "The remaining notes are on the crystal's structure and ground state.", "One compound that might be among its lowest competing phases, Bi₁₅Ru₁₆O₅₅ (from the Materials Project, space group Cm, with 172 atoms in its primitive cell), went uncalculated, so the energy above the hull may be too low.", "The magnetic order is undecided, since the lowest states are too close to rank with confidence.", "In its magnetic order, a distortion shifts atoms by up to 0.03 Å, which is averaged out in the structure that is given."]}, "run_times": {"this_property": ["r²SCAN single point with electric field gradients, 2 runs (68 atoms, spin-polarised): 2.4 min (81 k-points) and 3.8 min (128 k-points) on 16 vCPUs (AMD EPYC).", "r²SCAN single point (68 atoms, 108 k-points, spin-polarised): 4.5 min on 16 vCPUs (AMD EPYC).", "Together these used 2.8 vCPU-hours."]}}